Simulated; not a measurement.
{"material": "amorphous Ti₆₅Zr₃₅ oxide", "family": "optical oxide films and glasses", "design": {"base": "Ti", "second": "Zr", "second_percent": 35, "third": null, "third_percent": 0, "fourth": null, "fourth_percent": 0}, "nominal_atomic_percent": {"O": 66.67, "Ti": 21.67, "Zr": 11.67}, "method": "One cell of this glass, which learned potentials quenched from the melt and DFT then relaxed. One cell's values scatter about the glass's. Springs kept the hot anions from pairing. So fast a quench leaves more disorder than a real glass has, and the composition may really crystallise or unmix. VASP then calculated the cells in r²SCAN+rVV10 at one k-point, without spin. A cell counts as relaxed if no force is over 0.15 eV/Å. A learned potential proposes how the ions follow a strain or a field, and directions in which it slides are pinned. That can leave one cell's modulus a fifth too high. The moduli are Voigt's averages, an upper bound. Neighbours are counted within 1.32 times the cation's usual distance to its three nearest anions, and their means are over the cations. The mean bond length averages each kind of bond's median. The formation energy is from the elements' crystals and molecules, whose runs had their own cutoff and k-meshes, with no correction. The electrons' responses are plain r²SCAN's. The spectrum is of independent electrons on a finer mesh, with the empty bands raised by HSE06's shift. Tauc's line is fitted where α is 30,000 to 200,000 per cm, and no gap is given where it ends well below the cells' lowest transitions. The index is at 633 nm, from ε∞ in a finite field, with that spectrum's dispersion.", "check_against_measurements": {"summary": "Against measurements on dense films and bulk glasses of oxides and oxynitrides, this method's mean error, and its root-mean-square error in a change, were: density 1% low and 5% (45 cases); Young's modulus 18% low and 21% (29 cases); index 1% high and 3% (34 cases); dielectric constant κ 3% low and 37% (76 cases); Tauc gap 13% low and 23% (31 cases, and 1 with no value). Over amorphous materials of all sorts, they were 1% high and 2% for 50 bond lengths, and 1% high and 13% for 53 coordination numbers. No formation energy or thermal conductivity was compared.", "properties": {"density": {"bar": "met", "least_change_taken_as_resolved": "12%"}, "Young's modulus": {"bar": "missed, with an error in a change of 21% (23% among films), against a bar of 11% and 64% for predicting no change", "least_change_taken_as_resolved": "26%"}, "refractive index": {"bar": "missed, with an error in a change of 4.1% among films, against a bar of 3.5% and 19% for predicting no change", "least_change_taken_as_resolved": "7%"}, "dielectric constant κ": {"bar": "missed, with an error in a change of 37% (45% among films), against a bar of 15% and 90% for predicting no change", "least_change_taken_as_resolved": "57%"}, "Tauc gap": {"bar": "missed, with an error in a change of 23%, against a bar of 9% and 39% for predicting no change", "least_change_taken_as_resolved": "26%"}, "mean bond length": {"bar": "missed, with an error in a change of 2.7% among films, against a bar of 2% and 22% for predicting no change", "least_change_taken_as_resolved": "4%"}, "mean coordination number": {"bar": "missed, with an error in a change of 13% (15% among films), against a bar of 10% and 69% for predicting no change", "least_change_taken_as_resolved": "17%"}}}, "known_limit": "In the comparison with measurements, five of nine films with much La or Zr had a calculated κ of 1.6 to 1.8 times the measured one, though two of LaLuO₃ had a third too little. So a rise in κ that comes from adding either may not be real.", "atoms_in_the_cell": {"O": 68, "Ti": 22, "Zr": 12}, "density_g_per_cm3": 4.651, "youngs_modulus_gpa": 139.482, "mean_coordination": 6.088, "mean_bond_length_angstrom": 2.037, "formation_energy_ev_per_atom": -3.422, "static_dielectric_constant": 29.359, "refractive_index": 2.373, "tauc_gap_ev": 4.084, "bulk_modulus_gpa": 126.944, "shear_modulus_gpa": 52.96, "electronic_dielectric_constant": 5.332, "hse06_gap_between_levels_at_gamma_ev": 4.176, "failures": [], "structure_from_the_learned_potential": {"cubic_cell_side_angstrom": 10.514, "positions_angstrom": {"O": [[5.54, 0.513, 9.159], [9.069, 1.866, 5.146], [7.604, 1.517, 0.368], [0.496, 9.842, 1.849], [9.95, 1.833, 9.092], [4.475, 9.965, 6.686], [2.33, 9.134, 8.535], [5.295, 5.398, 7.558], [2.838, 9.199, 2.061], [5.074, 5.862, 10.223], [0.872, 1.435, 4.352], [3.656, 0.017, 4.413], [6.16, 0.863, 4.633], [8.439, 7.515, 3.789], [7.068, 6.652, 5.706], [6.237, 4.041, 0.947], [7.361, 6.595, 8.554], [1.045, 3.452, 10.364], [4.228, 7.236, 1.53], [8.437, 4.762, 2.608], [10.354, 6.891, 8.907], [10.346, 9.565, 4.288], [1.038, 1.748, 6.872], [1.05, 3.835, 2.872], [6.97, 4.064, 5.262], [9.031, 4.11, 7.462], [6.342, 8.801, 0.86], [7.912, 1.182, 7.796], [6.69, 2.319, 2.8], [6.414, 3.402, 8.553], [2.872, 6.338, 8.909], [3.798, 9.316, 10.465], [2.695, 1.253, 2.436], [9.822, 4.648, 4.71], [5.259, 0.365, 1.673], [1.742, 4.585, 5.575], [3.996, 3.439, 2.607], [5.979, 5.716, 3.226], [6.861, 8.802, 6.869], [0.635, 6.906, 2.972], [1.596, 9.991, 5.92], [3.43, 3.525, 7.971], [9.302, 8.044, 1.205], [10.303, 5.512, 0.872], [3.234, 1.096, 8.265], [9.599, 7.345, 6.389], [2.763, 4.957, 0.848], [8.372, 3.907, 10.184], [2.543, 8.191, 4.194], [9.196, 2.261, 2.648], [5.295, 8.607, 3.712], [8.107, 10.248, 2.594], [7.924, 9.608, 9.588], [4.29, 7.27, 6.246], [0.016, 9.426, 9.64], [8.212, 10.148, 5.312], [1.932, 7.491, 0.456], [3.971, 2.613, 10.422], [5.279, 2.046, 6.764], [4.308, 4.61, 5.477], [7.64, 6.296, 0.466], [3.386, 2.429, 4.791], [3.193, 5.791, 3.297], [4.951, 8.095, 8.669], [9.875, 9.92, 7.26], [1.124, 4.552, 8.081], [1.523, 6.812, 6.692], [1.771, 0.925, 10.424]], "Ti": [[9.307, 0.136, 8.873], [7.428, 5.537, 4.091], [4.926, 9.014, 1.932], [3.85, 7.336, 10.099], [4.049, 9.787, 8.639], [7.839, 1.112, 3.75], [2.941, 4.206, 4.276], [9.366, 8.924, 2.684], [2.38, 7.274, 2.461], [4.705, 2.397, 8.825], [10.234, 2.852, 4.005], [1.67, 9.687, 0.344], [10.24, 0.361, 5.63], [8.224, 8.148, 5.532], [6.561, 0.065, 0.188], [4.08, 8.665, 5.059], [8.38, 2.941, 8.597], [5.996, 7.114, 7.294], [10.279, 5.351, 2.591], [5.734, 3.872, 6.5], [6.819, 5.237, 9.877], [7.766, 3.155, 1.416]], "Zr": [[1.248, 5.511, 10.004], [6.548, 0.299, 6.573], [0.726, 8.372, 7.663], [10.442, 5.362, 6.545], [1.752, 10.163, 3.54], [4.653, 1.571, 3.273], [2.939, 1.039, 6.184], [4.685, 5.191, 1.697], [8.676, 7.648, 9.913], [3.115, 5.479, 7.05], [2.379, 2.816, 1.223], [1.535, 2.412, 8.675]]}}, "structure_relaxed_by_dft": {"cubic_cell_side_angstrom": 10.493, "positions_angstrom": {"O": [[5.528, 0.517, 9.121], [9.052, 1.871, 5.141], [7.635, 1.439, 0.369], [0.499, 9.784, 1.855], [9.931, 1.854, 9.046], [4.439, 9.937, 6.695], [2.311, 9.116, 8.664], [5.276, 5.376, 7.528], [2.839, 9.201, 2.037], [5.091, 5.874, 10.21], [0.887, 1.444, 4.361], [3.643, 0.022, 4.42], [6.146, 0.876, 4.639], [8.454, 7.441, 3.789], [7.057, 6.623, 5.694], [6.236, 4.026, 0.944], [7.34, 6.57, 8.521], [1.026, 3.454, 10.339], [4.204, 7.224, 1.538], [8.42, 4.711, 2.59], [10.365, 6.867, 8.848], [10.33, 9.57, 4.324], [1.016, 1.734, 6.849], [1.03, 3.849, 2.856], [6.945, 4.024, 5.231], [9.016, 4.135, 7.447], [6.339, 8.747, 0.866], [7.877, 1.197, 7.788], [6.68, 2.275, 2.768], [6.384, 3.399, 8.533], [2.886, 6.336, 8.885], [3.848, 9.302, 10.467], [2.684, 1.257, 2.431], [9.773, 4.663, 4.705], [5.264, 0.344, 1.672], [1.722, 4.581, 5.555], [3.984, 3.439, 2.606], [5.968, 5.702, 3.221], [6.815, 8.769, 6.813], [0.569, 6.982, 2.937], [1.622, 9.919, 6.01], [3.423, 3.513, 7.936], [9.222, 8.041, 1.168], [10.283, 5.522, 0.872], [3.215, 1.097, 8.264], [9.577, 7.38, 6.385], [2.77, 4.954, 0.82], [8.352, 3.848, 10.17], [2.52, 8.196, 4.178], [9.191, 2.215, 2.646], [5.286, 8.584, 3.734], [8.13, 10.157, 2.648], [7.867, 9.554, 9.514], [4.266, 7.255, 6.242], [10.471, 9.389, 9.626], [8.192, 10.146, 5.335], [1.924, 7.48, 0.463], [3.957, 2.613, 10.41], [5.227, 2.032, 6.755], [4.301, 4.629, 5.434], [7.682, 6.256, 0.437], [3.383, 2.435, 4.785], [3.136, 5.786, 3.27], [4.949, 8.09, 8.65], [9.843, 9.942, 7.276], [1.143, 4.55, 8.051], [1.533, 6.827, 6.66], [1.76, 0.914, 10.401]], "Ti": [[9.281, 0.144, 8.904], [7.419, 5.518, 4.097], [4.93, 8.982, 1.935], [3.865, 7.324, 10.071], [4.041, 9.794, 8.636], [7.845, 1.062, 3.749], [2.93, 4.198, 4.265], [9.437, 8.839, 2.667], [2.353, 7.282, 2.453], [4.701, 2.408, 8.816], [10.21, 2.862, 3.997], [1.712, 9.646, 0.305], [10.21, 0.385, 5.65], [8.203, 8.137, 5.5], [6.552, 0.029, 0.175], [4.054, 8.646, 5.054], [8.365, 2.936, 8.555], [5.979, 7.1, 7.281], [10.235, 5.373, 2.589], [5.698, 3.856, 6.465], [6.82, 5.207, 9.863], [7.763, 3.124, 1.43]], "Zr": [[1.246, 5.522, 9.974], [6.517, 0.298, 6.575], [0.772, 8.426, 7.591], [10.42, 5.391, 6.539], [1.743, 10.169, 3.522], [4.652, 1.567, 3.265], [2.941, 1.047, 6.18], [4.676, 5.181, 1.69], [8.689, 7.623, 9.83], [3.105, 5.47, 7.032], [2.358, 2.824, 1.223], [1.522, 2.427, 8.647]]}}, "run_times": ["melt and quench on the learned potential PET-MAD-S 1.6 (with VASP's single points, to correct its pressure), 6 runs (99 to 102 atoms): 3,417 to 8,942 s each on 4 vCPUs (AMD EPYC, Intel Xeon).", "r²SCAN+rVV10 relaxation in VASP, 6 runs (99 to 102 atoms): 613 to 14,910 s each on 16 vCPUs (AMD EPYC).", "r²SCAN response to a field in VASP, 4 runs (99 to 102 atoms): 1,017 to 1,899 s each on 16 vCPUs (AMD EPYC, Intel Xeon).", "r²SCAN+rVV10 force constants in VASP, 4 runs (99 to 102 atoms): 843 to 1,185 s each on 16 vCPUs (AMD EPYC, Intel Xeon).", "r²SCAN+rVV10 elastic constants in VASP, 5 runs (99 to 102 atoms): 1,346 to 3,847 s each on 16 vCPUs (AMD EPYC, Intel Xeon).", "HSE06 levels in VASP, 4 runs (99 to 102 atoms): 224 to 323 s each on 16 vCPUs (AMD EPYC, Intel Xeon).", "r²SCAN optical spectrum in VASP, 4 runs (99 to 102 atoms): 672 to 997 s each on 16 vCPUs (AMD EPYC, Intel Xeon)."]}